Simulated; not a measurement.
{"material": "amorphous Sb₁₆Ga₁₁Te₅₆.₂Se₁₆.₈", "family": "chalcogenide glasses", "design": {"Ge": 0, "As": 0, "Sb": 16, "Si": 0, "Ga": 11, "chalcogens": {"Te": 77, "Se": 23}}, "nominal_atomic_percent": {"Sb": 16, "Ga": 11, "Te": 56.21, "Se": 16.79}, "method": "A learned potential (a NEP fitted to r²SCAN-D3) cooled 16 melts of about 400 atoms from 1400 K at 0.5 K/ps in LAMMPS. The melts were cooled under 0.1 GPa, which was then released. The densities and neighbours are the potential's, at 300 K, over the 16 that stayed amorphous. The mean coordination counts an atom's neighbours, which lie within 1.18 times the sum of the covalent radii. The neighbours are counted in the same way. The rest are means over small cells, which the potential quenched faster. r²SCAN-D3 in the DFT code relaxed the atoms without spin, in a cell whose volume the potential had set, and HSE06 was run on the result. A gap lies between a cell's highest filled and lowest empty levels at Γ. The gap without tail states leaves about four orbitals per hundred atoms out of each band. The formation energy is from the elements' crystals, with no correction. The quench is many orders of magnitude faster than any real melt's, and the glass has no hydrogen or pores, so a deposited film may be denser or lighter. This composition may crystallise or unmix when it is really melted. In tests r²SCAN-D3 lowered the potential's resting cells by 20 to 75 meV/atom, so the potential's structures are approximate. No glass with Sb and without Ge was compared with measurements. In such selenides this potential has given Sb four Se at 2.72 Å, where measured Ge–Ga–Sb–Se glasses have three at 2.58 Å, so this network may be its artefact.", "check_against_measurements": {"summary": "This method's density was compared with 44 bulk chalcogenide glasses. It was 5% low on average and 12% low at worst, and a change between any two was off by 4.4% (root mean square). Between like glasses of one series it did no better than keeping the volume of an atom constant. The error follows the composition, for a reason that is unchecked. Ge–As–Se glasses with at most 25% Ge and at least 60% Se were 6 to 10% too light and GeS₂ 12%, while selenides with 33 to 40% Ge were within 2%, glasses with Ga within about 3%, and tellurides 0 to 5% too light. The number density is the same quantity over the known mean mass, so it has the same errors. No deposited film was compared, and nor was any gap, formation energy or coordination number.", "properties": {"density": {"bar": "met", "least_change_taken_as_resolved": "13%"}, "number density": {"bar": "met", "least_change_taken_as_resolved": "13%"}}}, "density_g_per_cm3": {"mean": 5.595, "standard_error": 0.005}, "atoms_per_nm3": {"mean": 30.047, "standard_error": 0.028}, "mean_coordination": {"mean": 2.821, "standard_error": 0.008}, "formation_energy_ev_per_atom": {"mean": -0.117, "standard_error": 0.003}, "r2scan_gap_ev": {"mean": 0.414, "standard_error": 0.084}, "r2scan_gap_without_tail_states_ev": {"mean": 1.047, "standard_error": 0.019}, "hse06_gap_ev": {"mean": 0.603, "standard_error": 0.118}, "hse06_gap_without_tail_states_ev": {"mean": 1.369, "standard_error": 0.025}, "each_glass_density_g_per_cm3": [5.586, 5.584, 5.587, 5.594, 5.599, 5.582, 5.623, 5.581, 5.602, 5.608, 5.603, 5.647, 5.549, 5.597, 5.6, 5.578], "neighbours": {"Ga": {"Ga": {"number": 0.003, "distance_angstrom": 2.869}, "Se": {"number": 2.178, "distance_angstrom": 2.431}, "Te": {"number": 1.821, "distance_angstrom": 2.654}}, "Sb": {"Sb": {"number": 0.014, "distance_angstrom": 2.96}, "Se": {"number": 0.871, "distance_angstrom": 2.726}, "Te": {"number": 2.915, "distance_angstrom": 2.972}}, "Se": {"Ga": {"number": 1.427, "distance_angstrom": 2.431}, "Sb": {"number": 0.831, "distance_angstrom": 2.726}, "Te": {"number": 0.101, "distance_angstrom": 2.694}}, "Te": {"Ga": {"number": 0.356, "distance_angstrom": 2.654}, "Sb": {"number": 0.83, "distance_angstrom": 2.972}, "Se": {"number": 0.03, "distance_angstrom": 2.694}, "Te": {"number": 1.233, "distance_angstrom": 2.912}}}, "small_cells": {"asked": 6, "relaxed": 6, "with_hse06": 6, "whose_relaxation_ended_early": 0, "with_crystalline_order": 0}, "run_times": ["a learned potential's quench at 0.5 K/ps in LAMMPS, 4 melts to a run, 4 runs (399 to 400 atoms): 6,013 to 8,375 s each on 4 vCPUs (AMD EPYC).", "a learned potential's quench of 6 small cells in LAMMPS (80 atoms): 199 s on 4 vCPUs (AMD EPYC).", "r²SCAN-D3 relaxation, 6 runs (80 to 82 atoms): 185 to 886 s each on 16 vCPUs (AMD EPYC, Intel Xeon).", "r²SCAN-D3 single point, 6 runs (80 to 82 atoms): 13 to 18 s each on 16 vCPUs (AMD EPYC).", "HSE06 single point, 6 runs (80 to 82 atoms): 31 to 91 s each on 16 vCPUs (AMD EPYC, Intel Xeon)."]}